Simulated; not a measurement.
{"material": "amorphous SiO₂/largely crystalline HfO₂ with an oxide layer of 75% Sr and 25% In", "family": "dipole layers between amorphous silica and largely crystalline hafnia", "design": {"dopant": "Sr", "codopant": "In", "share": 25}, "added_cations_1e14_per_cm2": {"In": 1.81, "Sr": 5.44}, "method": "Learned potentials made this structure. NEP89 quenched the two films, and PET-MAD relaxed them, and then, with every mass set to 25 u, melted the middle of the stack at 5000 K, held it at 3200 K for 4.5 ps, cooled it to 1400 K in 9 ps and then to 100 K, and relaxed it. r²SCAN at 500 eV (PAW, Γ point, dipole correction) then relaxed it for up to 12 steps, towards 0.12 eV/Å. Atoms tagged 0 stayed where the potentials put them, and those tagged 2 moved as one body. The undoped stacks' and crystalline oxides' values were calculated beforehand in the DFT code, with the same PAW files. A threshold shift is the vacuum step of a blank, which is the same stack with a layer of HfO₂, less this stack's.", "check_against_measurements": "This method missed its check: for six elements, differences between mean shifts were 0.32 V off, where 0.25 was allowed and predicting no change gives 0.44. That supports a large change's direction, and not its size. The other quantities are unchecked. No measured shift was compared for In. Measured with Sr alone, in other stacks: the most negative of five caps of unknown dose (Kirsch et al., Applied Physics Letters, 2008), whose shifts were 0.25 to 0.6 V in size (Sivasubramani et al., VLSI Symposium 2007).", "limits": "There is no silicon channel, gate metal or fixed charge, and the layer was put at the interface by hand. The potentials have no explicit long-range electrostatics. PET-MAD's energies favour large dipoles more than r²SCAN's do, so it probably exaggerates differences between layers. The slab's free faces can set its gap. The melt's height is fixed by an assumed volume for each oxide, which the added thickness mostly repeats.", "note": "This is one small glass. Its step scatters from glass to glass by 0.6 to 1.2 V, depending on the layer, so only the mean of many is a prediction. A state's shares are as the DFT code divides it among the atoms, and another division would give other shares.", "zero_of_the_shifts": "The blank only adds HfO₂ to HfO₂, which should shift nothing, yet its vacuum step lies 0.26 ± 0.05 V from that of the stack with no layer, for an unknown cause. So the zero of these shifts is unsure by about that much, and those from the blank were mostly more negative than the measured ones.", "threshold_shift_of_all_cells_V": {"mean": -1.067, "standard_error": 0.08, "cells": 127, "mean_from_the_stack_with_no_layer": -0.805}, "r2SCAN": {"vacuum_step_hafnia_less_silica_eV": -1.817, "slab_gap_eV": 3.719, "highest_filled_state_shares": {"O": 0.95, "Si": 0.04, "Hf": 0.0, "In": 0.0, "Sr": 0.01}, "lowest_empty_state_shares": {"O": 0.56, "Si": 0.03, "Hf": 0.09, "In": 0.26, "Sr": 0.06}, "threshold_shift_V": 0.297, "largest_force_left_eV_per_angstrom": 0.105, "dopants": {"In": {"effective_coordination_number": 5.18, "oxygen_bond_angstrom": 2.143, "share_of_its_oxygens_on_Si": 0.44, "share_of_its_oxygens_on_Hf": 0.67}, "Sr": {"effective_coordination_number": 5.68, "oxygen_bond_angstrom": 2.573, "share_of_its_oxygens_on_Si": 0.33, "share_of_its_oxygens_on_Hf": 0.7}}, "Si_O_Si_bridges": 45, "oxygens_on_one_Si": 7, "O_O_bonds": 0}, "structure_from_the_learned_potentials": {"cell_angstrom": [10.5, 10.5, 29.0], "elements": "O Si O Si O O O Si O O Si Si O O Si Si O Si O Si O O O O O O Si O O Si Si O Si O O O O O O O O O Si O Si Si Si Si O O O O O O O O Si Si O O O O Si Si O O Si O O O O Si O O Hf O Hf O O O O O O O Hf Hf O Hf O O O O O O O O O O O Hf O Hf O O O Hf Hf O Hf O Hf O O O O Hf O O O O O Hf Hf Hf O Hf O Hf O O O O O Hf Hf O Hf Hf Hf O Hf O Hf O In Sr Sr Sr O Sr O O O Sr O O O O O In Sr", "tags": "10011010111001110001011000111001110010000001100101111000100010110011111012112111111111122212211122222221211122212221212122211111222121122221112211111111111111111", "positions_angstrom": [[5.479, 1.138, 12.05], [8.084, 5.656, 6.672], [2.458, 1.23, 7.869], [1.885, 0.822, 11.98], [4.163, 6.464, 10.094], [4.621, 7.228, 5.578], [2.588, 3.068, 9.873], [8.967, 0.831, 7.257], [3.658, 7.087, 12.401], [5.962, 8.029, 10.324], [3.031, 3.461, 11.354], [7.81, 8.662, 6.874], [7.625, 8.585, 8.507], [8.419, 6.779, 10.667], [2.278, 6.395, 12.017], [6.662, 9.244, 9.624], [8.011, 5.58, 8.301], [2.859, 3.557, 5.84], [8.404, 7.239, 6.346], [7.76, 6.802, 12.148], [5.014, 1.647, 7.315], [8.496, 0.255, 13.216], [8.963, 1.725, 10.998], [6.356, 9.006, 6.242], [0.539, 3.223, 8.037], [4.599, 8.04, 8.041], [5.847, 2.507, 11.31], [9.175, 4.327, 10.329], [6.159, 6.398, 12.204], [5.016, 5.669, 5.992], [3.93, 6.607, 8.467], [7.376, 10.203, 10.709], [1.222, 7.392, 9.285], [2.309, 4.823, 11.731], [9.648, 1.973, 6.308], [4.716, 5.544, 7.569], [1.285, 0.782, 10.447], [10.43, 6.488, 9.025], [6.643, 5.344, 5.908], [5.637, 10.237, 8.831], [2.336, 6.854, 8.225], [2.965, 3.714, 7.451], [6.07, 1.26, 8.462], [7.2, 3.266, 12.003], [4.987, 7.366, 11.447], [10.417, 3.417, 6.518], [4.815, 8.59, 6.512], [8.61, 0.232, 11.614], [9.85, 0.458, 8.551], [9.824, 9.769, 10.997], [4.693, 0.197, 14.309], [2.471, 2.316, 12.35], [1.5, 7.242, 10.885], [3.967, 4.629, 5.245], [7.546, 1.38, 7.815], [0.984, 8.976, 9.116], [4.613, 10.383, 12.726], [3.644, 0.997, 6.726], [3.87, 9.921, 6.296], [9.304, 4.615, 6.288], [4.642, 3.573, 11.552], [1.226, 3.705, 5.536], [9.033, 5.781, 9.555], [8.902, 3.252, 11.52], [8.76, 9.914, 6.469], [3.258, 1.998, 5.48], [0.233, 10.273, 9.719], [5.26, 8.916, 12.463], [6.047, 2.281, 9.73], [9.898, 3.382, 12.785], [0.876, 0.417, 13.12], [2.073, 2.758, 8.403], [6.241, 4.711, 18.235], [3.135, 9.086, 21.934], [5.273, 5.722, 16.418], [8.232, 7.935, 19.888], [1.383, 7.972, 22.219], [9.962, 6.939, 15.191], [3.382, 2.083, 18.248], [3.858, 4.28, 16.881], [4.059, 6.498, 15.107], [8.976, 5.452, 17.833], [4.839, 7.897, 20.154], [1.318, 6.51, 13.338], [2.734, 0.828, 19.553], [3.135, 7.306, 19.197], [8.772, 3.733, 15.235], [10.134, 0.058, 23.322], [8.382, 4.156, 23.748], [4.881, 4.156, 23.755], [1.279, 7.992, 20.044], [8.385, 1.35, 23.697], [1.385, 9.41, 23.746], [10.17, 8.587, 17.618], [2.999, 9.572, 18.458], [1.713, 8.634, 15.257], [10.132, 9.086, 21.933], [8.382, 9.408, 23.748], [4.882, 6.599, 23.698], [3.134, 5.306, 23.324], [10.13, 1.309, 21.737], [3.135, 0.055, 23.325], [1.38, 6.6, 23.691], [8.343, 2.785, 20.14], [1.379, 1.352, 23.694], [10.018, 1.796, 19.442], [8.757, 7.085, 16.695], [8.44, 5.525, 12.945], [6.633, 0.056, 23.324], [3.136, 3.836, 21.933], [8.381, 2.72, 22.222], [5.761, 10.267, 19.045], [6.629, 3.837, 21.934], [3.135, 1.309, 21.742], [4.884, 9.407, 23.751], [9.994, 9.01, 19.548], [6.628, 6.56, 21.742], [0.792, 0.129, 19.143], [6.63, 9.088, 21.932], [3.193, 5.287, 19.324], [10.133, 6.558, 21.738], [8.382, 7.971, 22.222], [6.632, 5.305, 23.326], [1.509, 9.464, 17.026], [2.111, 7.028, 17.404], [7.891, 3.742, 17.052], [6.989, 2.115, 17.744], [2.138, 6.68, 15.371], [1.386, 4.158, 23.748], [3.134, 6.559, 21.74], [4.886, 1.35, 23.7], [5.156, 2.526, 20.111], [8.384, 6.597, 23.692], [4.415, 3.865, 18.736], [6.807, 1.343, 19.538], [10.134, 3.834, 21.933], [4.883, 7.969, 22.223], [1.385, 2.72, 22.22], [10.134, 5.306, 23.321], [7.388, 8.525, 17.095], [6.321, 8.442, 18.817], [6.068, 3.806, 15.578], [4.882, 2.719, 22.225], [6.632, 1.311, 21.74], [10.221, 5.062, 14.099], [10.135, 1.642, 14.673], [0.031, 8.662, 13.226], [1.174, 4.512, 17.829], [1.272, 4.794, 15.471], [7.949, 5.328, 20.057], [1.447, 0.745, 16.309], [8.152, 8.094, 12.961], [1.37, 2.463, 20.037], [6.663, 9.114, 14.495], [7.174, 6.185, 15.727], [3.174, 10.338, 11.984], [9.727, 2.817, 17.777], [4.978, 7.234, 17.79], [8.701, 0.188, 19.502], [7.103, 4.415, 13.99], [3.665, 1.904, 15.739]]}, "structure_after_r2SCAN": {"cell_angstrom": [10.5, 10.5, 29.0], "elements": "O Si O Si O O O Si O O Si Si O O Si Si O Si O Si O O O O O O Si O O Si Si O Si O O O O O O O O O Si O Si Si Si Si O O O O O O O O Si Si O O O O Si Si O O Si O O O O Si O O Hf O Hf O O O O O O O Hf Hf O Hf O O O O O O O O O O O Hf O Hf O O O Hf Hf O Hf O Hf O O O O Hf O O O O O Hf Hf Hf O Hf O Hf O O O O O Hf Hf O Hf Hf Hf O Hf O Hf O In Sr Sr Sr O Sr O O O Sr O O O O O In Sr", "tags": "10011010111001110001011000111001110010000001100101111000100010110011111012112111111111122212211122222221211122212221212122211111222121122221112211111111111111111", "positions_angstrom": [[5.41, 1.05, 11.976], [8.084, 5.656, 6.672], [2.458, 1.23, 7.869], [1.82, 0.789, 11.962], [4.145, 6.421, 10.075], [4.621, 7.228, 5.578], [2.62, 2.997, 9.872], [8.967, 0.831, 7.257], [3.594, 7.01, 12.369], [5.941, 7.961, 10.305], [3.001, 3.41, 11.362], [7.81, 8.662, 6.874], [7.625, 8.585, 8.507], [8.42, 6.782, 10.664], [2.205, 6.332, 12.006], [6.615, 9.19, 9.606], [8.011, 5.58, 8.301], [2.859, 3.557, 5.84], [8.404, 7.239, 6.346], [7.696, 6.743, 12.118], [5.014, 1.647, 7.315], [8.429, 0.193, 13.145], [8.843, 1.66, 10.871], [6.356, 9.006, 6.242], [0.539, 3.223, 8.037], [4.599, 8.04, 8.041], [5.782, 2.436, 11.278], [9.134, 4.297, 10.274], [6.093, 6.313, 12.159], [5.016, 5.669, 5.992], [3.93, 6.607, 8.467], [7.31, 10.11, 10.725], [1.221, 7.392, 9.278], [2.263, 4.769, 11.675], [9.648, 1.973, 6.308], [4.716, 5.544, 7.569], [1.194, 0.816, 10.45], [10.43, 6.488, 9.025], [6.643, 5.344, 5.908], [5.637, 10.237, 8.831], [2.336, 6.854, 8.225], [2.965, 3.714, 7.451], [6.07, 1.26, 8.462], [7.139, 3.181, 11.926], [4.924, 7.303, 11.417], [10.417, 3.417, 6.518], [4.815, 8.59, 6.512], [8.553, 0.189, 11.545], [9.85, 0.458, 8.551], [9.784, 9.735, 10.964], [4.512, 0.134, 14.2], [2.449, 2.263, 12.373], [1.487, 7.232, 10.872], [3.967, 4.629, 5.245], [7.546, 1.38, 7.815], [0.984, 8.976, 9.116], [4.504, 10.308, 12.625], [3.644, 0.997, 6.726], [3.87, 9.921, 6.296], [9.304, 4.615, 6.288], [4.607, 3.517, 11.602], [1.226, 3.705, 5.536], [9.031, 5.78, 9.549], [8.818, 3.181, 11.414], [8.76, 9.914, 6.469], [3.258, 1.998, 5.48], [0.21, 10.26, 9.707], [5.167, 8.845, 12.402], [5.989, 2.292, 9.701], [9.849, 3.22, 12.645], [0.859, 0.371, 13.139], [2.073, 2.758, 8.403], [5.832, 4.474, 17.991], [2.538, 8.798, 21.647], [4.899, 5.499, 16.156], [7.696, 7.646, 19.647], [0.785, 7.683, 21.932], [9.794, 6.626, 15.138], [2.763, 1.953, 17.903], [3.48, 4.083, 16.602], [3.645, 6.23, 14.892], [8.558, 5.156, 17.611], [4.318, 7.65, 19.893], [1.136, 6.373, 13.24], [2.218, 0.678, 19.254], [2.608, 6.989, 19.05], [8.392, 3.544, 15.007], [9.536, -0.23, 23.035], [7.785, 3.868, 23.461], [4.284, 3.867, 23.469], [0.716, 7.694, 19.796], [7.787, 1.062, 23.41], [0.788, 9.122, 23.459], [9.693, 8.329, 17.392], [2.517, 9.376, 18.311], [1.464, 8.385, 15.159], [9.535, 8.798, 21.646], [7.784, 9.12, 23.461], [4.285, 6.31, 23.412], [2.537, 5.018, 23.037], [9.533, 1.02, 21.451], [2.538, -0.233, 23.038], [0.782, 6.312, 23.404], [7.775, 2.498, 19.85], [0.782, 1.063, 23.408], [9.449, 1.486, 19.166], [8.403, 6.791, 16.478], [8.322, 5.399, 12.817], [6.036, -0.232, 23.038], [2.538, 3.548, 21.646], [7.784, 2.432, 21.935], [5.27, 9.969, 18.661], [6.032, 3.549, 21.648], [2.537, 1.021, 21.455], [4.286, 9.119, 23.465], [9.454, 8.748, 19.303], [6.03, 6.272, 21.456], [0.261, -0.148, 18.985], [6.033, 8.799, 21.645], [2.782, 4.97, 19.098], [9.535, 6.27, 21.451], [7.784, 7.683, 21.935], [6.034, 5.017, 23.039], [1.068, 9.202, 16.882], [1.619, 6.719, 17.298], [7.429, 3.477, 16.775], [6.402, 1.884, 17.471], [1.753, 6.39, 15.296], [0.788, 3.87, 23.461], [2.537, 6.271, 21.454], [4.289, 1.062, 23.414], [4.494, 2.131, 19.808], [7.787, 6.309, 23.405], [3.993, 3.601, 18.427], [6.243, 1.043, 19.232], [9.537, 3.546, 21.646], [4.286, 7.681, 21.936], [0.787, 2.432, 21.934], [9.536, 5.018, 23.034], [6.987, 8.226, 16.869], [5.831, 8.141, 18.532], [5.698, 3.624, 15.293], [4.285, 2.431, 21.938], [6.034, 1.023, 21.454], [9.994, 4.839, 13.955], [9.883, 1.561, 14.604], [-0.051, 8.583, 13.153], [0.719, 4.125, 17.673], [0.992, 4.414, 15.312], [7.497, 5.061, 19.804], [0.943, 0.48, 16.212], [8.055, 7.994, 13.012], [0.771, 2.249, 19.755], [6.58, 9.215, 14.439], [6.834, 5.944, 15.468], [3.087, 10.283, 11.849], [9.2, 2.461, 17.47], [4.507, 6.951, 17.547], [8.125, -0.097, 19.206], [6.794, 4.4, 13.772], [3.165, 1.825, 15.349]]}, "run_times": ["melt and quench of 2 cells with the learned potential PET-MAD, 64 runs (161 atoms): 3,834 to 8,552 s each on 4 vCPUs (AMD EPYC).", "r²SCAN relaxation, 128 runs (161 atoms): 103 to 1,333 s each on 16 vCPUs (AMD EPYC, Intel Xeon).", "HSE06 single point, 4 runs (161 atoms): 414 to 574 s each on 16 vCPUs (AMD EPYC)."]}